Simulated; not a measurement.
{"series": "MoO2Cl2* → MoO2Cl* + Cl* on Mo(321)", "what_changes": "the layer that covers the face", "about": "These values are gathered from the members' own records, and the series may have further members that aren't given here. A pair of members is compared in the methods that have both. The methods disagree on it if two put it in opposite orders, each by more than any stated margin, and it's otherwise too close to tell if one is within that margin. Signs are counted likewise. A percentage is null where the mean size is within the margin. Agreement between methods doesn't show that they're right.", "quantities": [{"quantity": "the top above the free molecule, in eV", "methods_and_checks": ["Plane-wave PAW DFT. rev-vdW-DF2 made the structures and vibrations, from starts that learned potentials proposed, and r²SCAN+rVV10, optB88-vdW and RPBE are single points on those structures. optB88-vdW is close kin to rev-vdW-DF2, so their agreement shows little. RPBE has no dispersion, so it binds large fragments too weakly, to the slab and to each other. A star marks what is adsorbed. Energies are electronic, with no zero-point energy unless they say so. PET-MAD ran with D3 dispersion. A covered cell keeps its whole layer, and no barrier to getting through that is counted. Against 15 barriers of small molecules on Ru, Rh, Ir and NiAl, derived from measurements (three are those of functionals that match molecular beams, one of them RPBE), the mean absolute error was 0.41 eV (46% of the mean size) in rev-vdW-DF2, 0.50 (55%) in r²SCAN+rVV10, 0.35 (39%) in optB88-vdW and 0.16 (18%) in RPBE. On average rev-vdW-DF2 put the 7 from the gas 0.56 eV (77%) too low, the 5 splittings on the surface 0.29 eV (31%) too low and the 3 recombinations 0.28 eV (22%) too high. In rev-vdW-DF2, 29 differences between them of over 0.2 eV (0.87 on average) were 58% off, and 86% had the right sign. So rev-vdW-DF2 missed our pass mark (0.2 eV and 25%, with differences under 50% off and 85% right in sign). RPBE met it. Trends between faces are barely tested. No measured case had a halogen, a precursor or a large ligand, or was on Mo or a silicide. That check is of clean faces. Among spectators only two values were checked, water's binding among O on Ru and CO's barrier to burning among O on Rh (with 0.44 of a layer, against the measured 0.5), and the mean absolute error was 0.18 eV (20% of the mean size) in rev-vdW-DF2, 0.33 (37%) in r²SCAN+rVV10, 0.18 (21%) in optB88-vdW and 0.27 (30%) in RPBE. These are too few for a pass."], "members": [{"member": "Al*, 6 in the cell, or 5.4 a nm²", "note": "Its own record lists doubts.", "rev-vdW-DF2": -4.73, "r²SCAN+rVV10": -5.06, "optB88-vdW": -4.82, "RPBE": -2.66}, {"member": "Si*, 6 in the cell, or 5.4 a nm²", "note": "Its own record lists doubts.", "rev-vdW-DF2": -3.3, "r²SCAN+rVV10": -3.64, "optB88-vdW": -3.29, "RPBE": -1.54}, {"member": "CH3*, 8 in the cell, or 7.2 a nm²", "note": "In DFT a rough band between a minimum of the reactants and one of the products showed no saddle above both, so the top is the highest minimum on it. Its own record lists doubts. ", "rev-vdW-DF2": -3.27, "r²SCAN+rVV10": -3.77, "optB88-vdW": -3.17, "RPBE": -0.31}, {"member": "CO*, 8 in the cell, or 7.2 a nm²", "note": "Its own record lists doubts. ", "rev-vdW-DF2": -3.84, "r²SCAN+rVV10": -4.15, "optB88-vdW": -3.82, "RPBE": -1.39}, {"member": "Cl*, 8 in the cell, or 7.2 a nm²", "note": "The saddle's mode hardly changes the reacting Mo–Cl distance, so it's mainly another motion, such as a turn, a slide or an approach to the slab. Its own record lists doubts. ", "rev-vdW-DF2": -2.88, "r²SCAN+rVV10": -3.43, "optB88-vdW": -2.7, "RPBE": 0.02}, {"member": "H*, 12 in the cell, or 10.8 a nm²", "note": "Its own record lists doubts. ", "rev-vdW-DF2": -4.51, "r²SCAN+rVV10": -5.07, "optB88-vdW": -4.29, "RPBE": -2.15}, {"member": "O*, 12 in the cell, or 10.8 a nm²", "note": "Its own record lists doubts. ", "rev-vdW-DF2": -2.45, "r²SCAN+rVV10": -2.88, "optB88-vdW": -2.44, "RPBE": -0.3}, {"member": "NH*, 14 in the cell, or 12.6 a nm²", "note": "The Mo–Cl distance is already 3.11 Å in the minimum before this saddle, as such a bond is stretched in the reactant too. Its own record lists doubts.", "rev-vdW-DF2": -3.43, "r²SCAN+rVV10": -3.85, "optB88-vdW": -3.5, "RPBE": -1.81}, {"member": "B*, 18 in the cell, or 16.2 a nm²", "note": "Its own record lists doubts.", "rev-vdW-DF2": -2.76, "r²SCAN+rVV10": -2.85, "optB88-vdW": -2.82, "RPBE": -1.17}], "agreement": {"margin": 0.05, "all methods but RPBE": {"on_each_member's_sign": {"agree": 9, "disagree": 0}, "on_each_pair's_order": {"agree": 32, "disagree": 2, "too_close_to_tell": 2}}, "all methods": {"on_each_member's_sign": {"agree": 8, "disagree": 0, "too_close_to_tell": 1}, "on_each_pair's_order": {"agree": 27, "disagree": 6, "too_close_to_tell": 3}}, "r²SCAN+rVV10 against rev-vdW-DF2": {"on_each_member's_sign": {"agree": 9, "disagree": 0}, "on_each_pair's_order": {"agree": 33, "disagree": 0, "too_close_to_tell": 3}, "mean_difference": -0.392, "mean_absolute_difference_as_percent_of_the_mean_size": 11.3, "mean_absolute_difference_in_changes_between_members_as_percent_of_their_mean_size": 18.4}, "optB88-vdW against rev-vdW-DF2": {"on_each_member's_sign": {"agree": 9, "disagree": 0}, "on_each_pair's_order": {"agree": 34, "disagree": 1, "too_close_to_tell": 1}, "mean_difference": 0.0356, "mean_absolute_difference_as_percent_of_the_mean_size": 2.4, "mean_absolute_difference_in_changes_between_members_as_percent_of_their_mean_size": 14.1}, "RPBE against rev-vdW-DF2": {"on_each_member's_sign": {"agree": 8, "disagree": 0, "too_close_to_tell": 1}, "on_each_pair's_order": {"agree": 29, "disagree": 5, "too_close_to_tell": 2}, "mean_difference": 2.21, "mean_absolute_difference_as_percent_of_the_mean_size": 63.7, "mean_absolute_difference_in_changes_between_members_as_percent_of_their_mean_size": 66.8}}}]}